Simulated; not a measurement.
{"material": "amorphous In₈₂Mg₁₈ oxide", "nominal_atomic_percent": {"In": 34.02, "Mg": 7.47, "O": 58.51}, "how_its_cells_were_made": "The learned potential PET-MAD-S 1.6 cooled 6 melts of about 100 atoms (starting temperature 3200 to 3500 K) at 71 to 680 K/ps, with its pressure corrected to DFT's, to 45% of their starting temperature, and then to 300 K in a few ps. VASP, in r²SCAN+rVV10 without spin, then relaxed each glass's atoms and volume at 0 K. Springs kept the hot anions from pairing. So fast a quench leaves more disorder than a real glass has, and the composition may really crystallise or unmix.", "cell": "Number 2 of 6. One cell's values scatter about the glass's.", "atoms_in_the_cell": {"In": 34, "Mg": 8, "O": 59}, "structure": {"method": "A learned potential's quench, last relaxed in r²SCAN+rVV10 by our DFT code.", "cubic_cell_side_angstrom": 10.9, "positions_angstrom": {"In": [[6.35, 8.28, 8.31], [3.06, 1.19, 1.63], [0.84, 6.55, 8.37], [2.16, 0.34, 5.09], [10.25, 8.23, 2.63], [5.67, 0.13, 3.77], [10.28, 0.61, 0.29], [2.08, 6.09, 3.27], [8.64, 5.94, 7.99], [3.52, 6.99, 0.12], [4.86, 4.35, 2.14], [4.44, 2.19, 9.76], [4.87, 0.59, 6.89], [1.47, 3.26, 3.56], [7.46, 0.26, 8.67], [6.88, 1.92, 0.87], [1.76, 1.06, 8.54], [9.14, 3.16, 9.55], [0.17, 6.07, 0.45], [6.53, 5.56, 5.31], [10.05, 0.23, 3.69], [7.73, 2.6, 4.31], [1.51, 3.72, 9.91], [2.03, 3.76, 6.6], [0.68, 8.06, 5.46], [2.53, 9.17, 2.6], [8.91, 8.37, 10.5], [4.4, 8.17, 5.4], [4.22, 5.5, 7.93], [6.68, 5.25, 10.51], [10.51, 9.8, 7.75], [7.9, 8.61, 5.22], [9.82, 5.13, 5.04], [8.07, 5.47, 2.4]], "Mg": [[10.23, 2.05, 6.55], [6.95, 3.15, 7.32], [3.12, 9.09, 8.02], [4.5, 3.2, 4.92], [9.96, 3.29, 1.67], [5.53, 7.57, 2.67], [1.15, 9.15, 10.73], [4.5, 9.87, 10.74]], "O": [[6.97, 1.31, 2.78], [5.32, 4.33, 6.56], [3.49, 5.79, 1.81], [0.74, 2.84, 8.09], [4.94, 0.82, 0.54], [0.72, 9.61, 3.9], [6.28, 6.07, 1.57], [3.58, 2.8, 2.8], [2.97, 8.67, 9.94], [8.16, 6.55, 4.23], [2.5, 2.02, 10.6], [9.13, 3.97, 3.35], [9.77, 8.99, 6.02], [10.26, 5.08, 9.46], [9.29, 6.83, 1.31], [1.91, 10.47, 1.1], [4.32, 8.56, 1.48], [7.49, 4.36, 8.79], [4.98, 6.2, 9.73], [3.17, 2.02, 6.01], [5.93, 1.77, 8.34], [6.21, 9.65, 9.82], [8.71, 1.96, 7.85], [3.62, 0.19, 8.63], [9.69, 1.42, 2.06], [3.64, 10.84, 3.41], [0.7, 0.45, 6.71], [2.6, 7.86, 4.34], [3.35, 3.63, 8.62], [9.1, 1.3, 5.13], [10.29, 6.24, 6.81], [4.47, 7.67, 7.44], [1.28, 7.61, 1.62], [0.12, 6.62, 4.03], [1.17, 1.27, 3.51], [10.08, 9.51, 0.87], [7.26, 7.1, 6.76], [5.05, 6.56, 4.29], [6.15, 4.0, 3.75], [5.52, 3.5, 0.27], [8.77, 9.42, 3.45], [2.76, 4.54, 4.6], [10.74, 2.69, 10.8], [0.27, 3.51, 5.4], [0.7, 4.53, 2.0], [7.69, 6.99, 9.59], [3.53, 9.98, 6.13], [6.01, 9.03, 4.17], [8.76, 9.52, 8.77], [10.87, 7.73, 9.87], [2.28, 5.74, 7.16], [1.31, 8.48, 7.42], [8.26, 1.21, 10.43], [5.84, 1.63, 5.28], [8.09, 4.17, 5.97], [0.44, 10.69, 9.53], [6.53, 10.03, 6.96], [8.21, 3.94, 0.71], [1.92, 5.74, 10.18]]}}, "density": {"method": "The volume that VASP's r²SCAN+rVV10 gave after the learned potential's quench.", "known_error": "It was 4% from the measured density (root mean square) in 45 oxide glasses and dense films.", "g_per_cm3": 6.47}, "thermal_conductivity": {"method": "Calculated by the harmonic theory of Allen and Feldman, in r²SCAN+rVV10 without spin, by our plane-wave PAW DFT code. That relaxed the cell's atoms again at its volume, to 0.003 eV/Å, and found its force constants by perturbation theory, at 500 eV and Γ. They were interpolated to 4×4×4 wavevectors, with the long-ranged forces of the Born charges. A mode's diffusivity sums its couplings to the others by the heat flux, and we gave that sum's delta function a Gaussian's standard deviation of 1.1 meV, which is four spacings of the lower half of the modes. The modes have Bose–Einstein statistics, and the structure is frozen at every temperature. Anharmonicity, the long free paths of sound waves, any electrons' heat and a film's interfaces are left out.", "known_error": "It usually reads low, and it failed its check on films. For about 55 bulk oxide glasses at room temperature, it gave a median 0.8 of the measured value, and 0.65 to 1.1 for eight in ten. About a quarter of those were measured as diffusivities, which we multiplied by our own heat capacities. For 19 oxide and nitride films the median was 0.8 too, but that range was 0.5 to 1.6, and it predicted the changes between one laboratory's films no better than assuming none. In–Zn and In–Ga–Zn oxides read 0.45 to 0.75, and no oxide of Hf or Zr could be checked. Other temperatures are nearly unchecked, and the cold values can be much lower still, as Si₃N₄'s was at 100 K.", "cautions": ["Some of these results are doubtful; see the notes after them."], "at_300_k_w_per_m_k": 0.802, "along_x_y_and_z_at_300_k_w_per_m_k": [0.784, 0.796, 0.824], "by_temperature_w_per_m_k": {"100 K": 0.452, "150 K": 0.591, "200 K": 0.688, "250 K": 0.756, "300 K": 0.802, "400 K": 0.856, "500 K": 0.886, "600 K": 0.903}, "notes_on_the_results": {"cautions": ["In this cell, some interpolated modes away from Γ are imaginary, and are left out."]}}, "dielectric_response": {"method": "Perturbation theory in r²SCAN+rVV10 by our DFT code, on a shifted 2×2×2 mesh, with the ions' part from the harmonic modes at Γ. One soft mode can dominate that part in a cell.", "known_error": "These weren't themselves checked against measurements. In 356 oxide cells both constants were a median 2% above those of a method in VASP, whose static constant erred by about 25% against measured oxides. That one was 1.6 to 1.8 times too high for five of nine films with much La or Zr, and only 0.4 to 0.6 of the four highest measured constants, those of Nb₂O₅, SrTa₂O₆, LaLuO₃ and a bismuth borate.", "electronic_dielectric_constant": 4.32, "static_dielectric_constant": 17.0, "mean_born_charges_e": {"In": 3.21, "Mg": 2.1, "O": -2.14}}, "notes_on_the_results": {"remarks": ["3 of the 6 melts showed Bragg peaks at first, and ended amorphous only when cooled again, faster."]}, "run_times": ["r²SCAN+rVV10 relaxation, perturbation theory with a field and Allen–Feldman sums in our DFT code (101 atoms): 604 s on 16 vCPUs (AMD EPYC)."]}